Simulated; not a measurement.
{"formula": "CdC2H3PO3·H2O", "space_group": "Pmn2_1", "property": "second-order optical susceptibility", "method": {"name": "r²SCAN perturbation theory to third order, for the electrons at low frequency with the ions held, on the structure from r²SCAN+rVV10", "program": "The DFT code, with our own scripts for the figures over directions", "known_error": "In our tests on 17 crystals with gaps over 1.5 eV in r²SCAN, a main entry was typically 15% from the one measured with infrared light and at worst 3 times it, in NaNO₂, and small entries were far rougher."}, "notes": ["The response has local fields but no excitons, and keeps r²SCAN's own gap, which is about 4.6 eV on its k-mesh, though a mesh can miss the band edges.", "d is half of χ⁽²⁾, in Voigt's notation with x, y and z along a, b and c. Symmetry, and Kleinman's at low frequency, gives the entries that aren't listed, and all change sign in the inverted crystal.", "A powder's d is Kurtz and Perry's root mean square over orientations, which ignores phase matching. The largest d is a size, without its sign.", "Miller's ratio is the powder's d over the cube of the mean linear susceptibility.", "The groups that contain hydrogen are held in one orientation here. In a real crystal such groups often turn or are disordered, which can average their share of the effect away.", "The remaining notes are on the crystal's structure and ground state.", "The gap in r²SCAN+rVV10 is typically 20 to 30% too narrow, by our tests."], "caution": "The crystal's structure or ground state is in some doubt; see the notes after the results.", "values": {"powder_d_pm_per_V": 0.44, "largest_d_with_pump_and_harmonic_polarised_alike_pm_per_V": 1.03, "light_polarised_for_that_d": "along c", "d_pm_per_V": {"d33": -1.03, "d32": 0.32, "d31": 0.21}, "refractive_indices_for_light_polarised": {"along a": 1.615, "along b": 1.689, "along c": 1.717}, "miller_ratio_pm_per_V": 0.076}, "structure": {"cell": {"a": 5.8, "b": 8.842, "c": 5.05}, "sites": [["Cd", "2a", 0, 0.039, 0], ["H", "2a", 0, 0.407, 0.2966], ["H", "2a", 0, 0.5965, 0.1406], ["H", "2a", 0, 0.5283, 0.7352], ["H", "4b", 0.1333, 0.2013, 0.5482], ["C", "2a", 0, 0.5289, 0.3195], ["C", "2a", 0, 0.5958, 0.5556], ["P", "2a", 0, 0.7972, 0.5768], ["O", "2a", 0, 0.2094, 0.6662], ["O", "2a", 0, 0.8567, 0.2966], ["O", "4b", 0.2129, 0.8517, 0.7371]], "relaxed_in": "r²SCAN+rVV10", "starting_structure": "a measured one from the Crystallography Open Database"}, "ground_state": {"method": "r²SCAN+rVV10", "program": "dft", "energy_above_hull_meV_per_atom": 140, "magnetic_order": "none"}, "notes_on_the_results": {"notes": ["The remaining notes are on the crystal's structure and ground state.", "The crystal's relaxation moved far from the starting structure.", "Its volume ends 10% smaller and its cell's b ends 10% shorter than in the measured structure from which it began. The calculation leaves out thermal and zero-point expansion."]}, "run_times": {"this_property": ["r²SCAN DFPT Raman tensors and χ⁽²⁾ with their ground state (26 atoms, 18 k-points, 48-point k-mesh for the density and further k-points of its own for the field's response): 72 s on 16 vCPUs (Intel Xeon)."]}}